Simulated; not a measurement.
{"formula": "Sc3PtN", "space_group": "Pm-3m", "property": "magnetic ground state among collinear orders", "method": {"name": "r²SCAN", "program": "dft", "known_error": "On metals with no moment on V to Ni or in an f shell in our tests, it told rightly whether a magnet has a net moment or is an antiferromagnet in 4 of 7, gave moments to 7 of 18 that have no magnetic order, and made weak magnets' moments several times too large. Its competing phases and elements may have used any of our builds. Put on one zero, their energies agreed within 0.13 meV per atom in nine of ten, but about one magnetic run in fifty ended in another state."}, "notes": ["The moments are spins alone, and a site's is that within a sphere whose radius is about 0.4 of its atom's shortest bond.", "The values with spin–orbit coupling rest on a further run, with no atom moved and the spins started along c. All the others leave it out.", "The polarisation is averaged over about 0.1 eV."], "caution": "Some of these results are doubtful; see the notes after them.", "values": {"magnetic_order": "ferromagnetic", "kind_of_order_is_decided_in_this_method": true, "net_moment_μB_per_formula_unit": 1.27, "magnetisation_T": 0.18, "site_moments_μB": {"Sc": 0.14, "Pt": 0.06}, "spin_polarisation_at_fermi_level_percent": 10, "with_spin_orbit": {"net_spin_moment_μB_per_formula_unit": 0.96}, "without_it_on_the_same_k_points": {"net_spin_moment_μB_per_formula_unit": 0.98}, "list_of_orders": [{"order": "parallel spins", "energy_meV_per_magnetic_atom": 0}, {"order": "no moments", "energy_meV_per_magnetic_atom": 18.9}]}, "structure": {"cell": {"a": 4.346}, "sites": [["Sc", "3c", 0, 0.5, 0.5], ["Pt", "1a", 0, 0, 0], ["N", "1b", 0.5, 0.5, 0.5]], "relaxed_in": "r²SCAN", "starting_structure": "a calculated one from the Alexandria database"}, "ground_state": {"method": "r²SCAN", "program": "dft", "energy_above_hull_meV_per_atom": 93}, "notes_on_the_results": {"notes": ["By their coarse meshes of k-points, the list's energies can be several meV off.", "The pairs that N bridges at over 140° are Sc–N–Sc at 4.35 Å (180°). DFT often gives a metal weak moments that the real one lacks, so this one's may not be real.", "This is the lowest state found from six collinear starts. The list's distances and energies, per Sc, are from rougher runs with fewer k-points, on the structure relaxed from parallel spins. With the full k-points, and relaxed only where that promised a gain, the best other state lies 14.3 meV per Sc higher."]}}